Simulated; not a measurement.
{"formula": "Ta2CoNiIr2Zn2", "space_group": "P-4m2", "property": "magnetic moments under pressure", "method": {"name": "r²SCAN, from cells of slightly less and more volume with the shape and atoms relaxed, at 0 K", "program": "dft", "known_error": "In our tests of r²SCAN on three strongly magnetic metals, the net moment's fall with pressure was within 12% of the measured one in two of them, but three times too small in YFe₂, and in 29 crystals whose d ln m/d ln V was 1 or more, another meta-GGA found no magnetic order in half, and typically differed by a factor of two in the rest."}, "notes": ["The values leave out spin–orbit coupling.", "The remaining notes are on the crystal's structure and ground state.", "r²SCAN puts the magnetic metals Cr, Fe and Co too low in energy beside many of their compounds, so one that has been made can seem unstable, most of all where that element is among its competing phases.", "r²SCAN can give a metal moments that are too large, or that the real one lacks, and can choose the wrong order."], "structure": {"cell": {"a": 4.303, "c": 6.089}, "sites": [["Ta", "2g", 0, 0.5, 0.2497], ["Co", "1a", 0, 0, 0], ["Ni", "1c", 0.5, 0.5, 0.5], ["Ir", "1b", 0.5, 0.5, 0], ["Ir", "1d", 0, 0, 0.5], ["Zn", "2g", 0, 0.5, 0.7501]], "relaxed_in": "r²SCAN", "starting_structure": "a calculated one from the Open Quantum Materials Database"}, "values": {"log_moment_slope_with_log_volume": 1.02, "hydrostatic_bulk_modulus_GPa": 232}, "ground_state": {"method": "r²SCAN", "program": "dft", "energy_above_hull_meV_per_atom": 19, "magnetic_order": "antiferromagnetic"}, "notes_on_the_results": {"notes": ["With 2% less and more volume (steps of 0.02 in ln V), and the shape and atoms relaxed, in the same magnetic order, the pressure changes by +4.85 and −4.43 GPa, which is a bulk modulus of 232 GPa. Each 1% of volume changes a by 0.33% and c by 0.34%.", "The integral of the spin density's size, which is 0.26 μB per atom, changes by −2.05% when squeezed and by +2.03% when stretched, so d ln m/d ln V is 1.02."]}, "run_times": {"this_property": ["r²SCAN relaxation in a fixed cell, 7 runs (16 atoms, 392 k-points, spin-polarised): from 22 s (1 step) to 44 s (3 steps) on 16 vCPUs, summing to 3.8 min."]}}